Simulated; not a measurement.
{"formula": "Rb3CdNp2O9", "space_group": "P3m1", "property": "Mössbauer parameters", "of": {"nucleus": "237Np"}, "method": {"name": "r²SCAN", "program": "dft", "known_error": "In our tests its isomer shifts missed 6 measured ones by 6 mm/s on average, of a range of 92."}, "notes": ["The parameters are for atoms at rest. They are calculated with harder PAW data than usual. Velocities are for the γ ray of 59.54 keV. They are calculated without the U, on the structure and in the magnetic order that r²SCAN+U gave. The coupling is eQVzz, for the ground level's tabulated quadrupole moment Q of +3886 mb (Stone, IAEA, INDC(NDS)-0833, 2021). A site's number counts its element's sites in the structure's order.", "The isomer shift is against NpAl₂, from the density at the nucleus by a straight line that is fitted to the measured shifts of 6 sites. So few sites, of which only one is in a metal, make the known error itself unsure. The one of Np(VI) was missed by 16 mm/s when it was left out of the fit. We haven't compared this nucleus's calculated couplings with measured ones.", "Spin–orbit coupling is left out, which can move the gradients at and beside Np. In our tests it moved some heavy elements' by next to nothing, and Bi's in Bi₂Se₃ by over half.", "The gradients are those of the magnetic state, whose order, uneven filling of the orbitals or slight distortion can give a site a gradient or an asymmetry that the structure's symmetry forbids.", "The remaining notes are on the crystal's structure and ground state.", "The ground state's moments on neptunium are the spins alone, without the orbital moments that spin–orbit coupling brings. The real moments on neptunium, and their order, may be quite different, or they may vanish.", "With spin–orbit coupling a gap in r²SCAN+U is usually too narrow, so it needn't be nearer the real one than the gap without.", "r²SCAN+U can choose the wrong magnetic order, or give one to a crystal that really has none.", "With a U, an order of the f orbitals can distort a crystal far more than it really does."], "caution": "The crystal's structure or ground state is in some doubt; see the notes after the results.", "structure": {"cell": {"a": 6.06, "c": 7.456}, "sites": [["Rb", "1a", 0, 0, 0], ["Rb", "1b", "1/3", "2/3", 0.3416], ["Rb", "1c", "2/3", "1/3", 0.6531], ["Cd", "1a", 0, 0, 0.4939], ["Np", "1b", "1/3", "2/3", 0.8332], ["Np", "1c", "2/3", "1/3", 0.1658], ["O", "3d", 0.1796, 0.8204, 0.6832], ["O", "3d", 0.4961, 0.5039, 0.9942], ["O", "3d", 0.8222, 0.1778, 0.3151]], "relaxed_in": "r²SCAN+U (U = 1 eV on Np)", "starting_structure": "a calculated one from the Alexandria database"}, "values": {"sites": {"Np1": {"isomer_shift_mm_per_s": -78, "quadrupole_coupling_mm_per_s": null}, "Np2": {"isomer_shift_mm_per_s": -57, "quadrupole_coupling_mm_per_s": null}}, "mean_isomer_shift_mm_per_s": -68}, "ground_state": {"method": "r²SCAN+U", "program": "dft", "energy_above_hull_meV_per_atom": 54, "magnetic_order": "antiferromagnetic"}, "notes_on_the_results": {"notes": ["At Np1 the calculation gives a quadrupole coupling eQVzz of +15.00 mm/s, from Vzz = +7.66 along c and η = 0.00, with Vzz in 10²¹ V/m².", "At Np2 the calculation gives a quadrupole coupling eQVzz of +24.39 mm/s, from Vzz = +12.5 along c and η = 0.00, with Vzz in 10²¹ V/m².", "No quadrupole coupling is given as a value, since the f shell may be partly filled, and this calculation can't be relied on for which of its orbitals are filled.", "No hyperfine field is given, since at Np it usually comes mostly from the 5f electrons' orbital moment, which needs spin–orbit coupling.", "The remaining notes are on the crystal's structure and ground state.", "The crystal's structure is within 0.1 Å of space group P-3m1.", "The crystal's relaxation began in space group P-3m1 with 15 atoms in the primitive cell, and didn't keep that symmetry.", "The electrons with a U may settle in several states, and this is the lowest that a search found in this cell.", "The ground state's band edges weren't searched for again with spin–orbit coupling, so its gap with that may be too wide."]}, "run_times": {"this_property": ["r²SCAN single point, 2 runs (30 atoms, spin-polarised): 19 s (24 k-points) and 83 s (72 k-points) on 16 vCPUs.", "r²SCAN single point with electric field gradients (30 atoms, 72 k-points, spin-polarised, 800 eV cutoff): 4.3 min on 16 vCPUs (Intel Xeon).", "Together these used 95 vCPU-minutes."]}}